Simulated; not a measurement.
{"formula": "K3ReClF6", "space_group": "P4/mbm", "property": "Bader charges", "method": {"name": "r²SCAN, with Bader's analysis of the density", "program": "our DFT code", "known_error": "In our tests on over 100 crystals, our DFT code's and VASP's mean charges of an element differed by 0.01 e in the median, and by about 0.3 e at most, in perchlorates, where our DFT code's match a calculation with all the electrons."}, "notes": ["A Bader charge is not an oxidation state: in a salt it's usually smaller, and in an alloy it also counts how the atoms share the space.", "Our own script averages the atoms' charges, and gives any maximum of the density on a bond between two like atoms of a non-metal or metalloid to those atoms.", "The values leave out spin–orbit coupling.", "The remaining notes are on the crystal's structure and ground state.", "With spin–orbit coupling a gap in r²SCAN is usually too narrow, so it needn't be nearer the real one than the gap without.", "The magnetic orders were compared without spin–orbit coupling, which is strong on Re, and can change which is lowest.", "r²SCAN can choose the wrong magnetic order, or give one to a crystal that really has none."], "caution": "The crystal's structure or ground state is in some doubt; see the notes after the results.", "values": {"mean_charges_e": {"K": 0.89, "Re": 2.5, "Cl": -0.82, "F": -0.73}, "mean_basin_volumes_Å3": {"K": 20.1, "Re": 11.7, "Cl": 33.3, "F": 15.9}}, "structure": {"cell": {"a": 8.187, "c": 5.991}, "sites": [["K", "2a", 0, 0, 0], ["K", "4h", 0.178, 0.678, 0.5], ["Re", "2d", 0, 0.5, 0], ["Cl", "2b", 0, 0, 0.5], ["F", "4g", 0.1693, 0.6693, 0], ["F", "8k", 0.3859, 0.8859, 0.2427]], "relaxed_in": "r²SCAN", "starting_structure": "a calculated one from the Materials Project"}, "ground_state": {"method": "r²SCAN", "program": "our DFT code", "energy_above_hull_meV_per_atom": 22, "magnetic_order": "ferromagnetic", "kind_of_order_is_decided_in_this_method": false}, "notes_on_the_results": {"notes": ["The remaining notes are on the crystal's structure and ground state.", "The magnetic order is undecided, since the lowest states are too close to rank with confidence.", "The gap depends on the order: in r²SCAN and on the same k-points, another state, with opposed spins and no net moment, has a gap that is 0.06 eV wider.", "Without a U, the gap in r²SCAN of a compound with moments on an open d shell can be several times too narrow."]}, "run_times": {"this_property": ["Our DFT code, r²SCAN single point with Bader charges (22 atoms, 128 k-points, spin-polarised): 25 s on 16 vCPUs (AMD EPYC)."]}}